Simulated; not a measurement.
{"series": "Permittivity and gap: Ruddlesden–Popper Ca₃M₂O₇, as a (001) film at +2% biaxial strain", "what_changes": "M", "about": "These values are gathered from the members' own records, and the series may have further members that aren't given here. A pair of members is compared in the methods that have both. The methods disagree on it if two put it in opposite orders, each by more than any stated margin, and it's otherwise too close to tell if one is within that margin. Signs are counted likewise. A percentage is null where the mean size is within the margin. Agreement between methods doesn't show that they're right.", "quantities": [{"quantity": "1000 over the static permittivity normal to the film", "methods_and_checks": [{"for": ["Hf", "Zr"], "about": "DFT in VASP at 0 K, in small ordered cells, from structures that the learned potential PET-MAD proposed. Each functional has its own relaxations. A ferroelectric cell's permittivity is that of one frozen domain. So a dopant or strain that makes it more polar can lower it here, and yet raise it at room temperature, by bringing the Curie point nearer. No such permittivity has a check against measurements. Of the checks against measurements that bear on such cells, r²SCAN+rVV10 passed 2 and missed 1, as the members' records say."}, {"for": ["Ti"], "about": "DFT in VASP at 0 K, in small ordered cells, from structures that the learned potential PET-MAD proposed. Each functional has its own relaxations. A ferroelectric cell's permittivity is that of one frozen domain. So a dopant or strain that makes it more polar can lower it here, and yet raise it at room temperature, by bringing the Curie point nearer. No such permittivity has a check against measurements. Of the checks against measurements that bear on such cells, r²SCAN+rVV10 passed 2 and missed 3, as the members' records say."}], "members": [{"member": "Hf", "note": "By formal charges, its ions' shifts give a polarisation in µC/cm² of 14.1 in r²SCAN+rVV10, 14.7 in PBEsol and 15.2 in the LDA.", "r²SCAN+rVV10": 58.4, "PBEsol": 53.0, "LDA": 54.2}, {"member": "Ti", "note": "By formal charges, its ions' shifts give a polarisation in µC/cm² of 21.2 in r²SCAN+rVV10, 24.1 in PBEsol and 21 in the LDA. Its own record lists a doubt.", "r²SCAN+rVV10": 44.1, "PBEsol": 43.1, "LDA": 45.5}, {"member": "Zr", "note": "By formal charges, its ions' shifts give a polarisation in µC/cm² of 15.6 in r²SCAN+rVV10, 16.1 in PBEsol and 16.4 in the LDA. Its own record lists a doubt.", "r²SCAN+rVV10": 50.8, "PBEsol": 46.9, "LDA": 48.3}], "agreement": {"margin": 0.6, "all methods": {"on_each_member's_sign": {"agree": 3, "disagree": 0}, "on_each_pair's_order": {"agree": 3, "disagree": 0}}, "PBEsol against r²SCAN+rVV10": {"on_each_member's_sign": {"agree": 3, "disagree": 0}, "on_each_pair's_order": {"agree": 3, "disagree": 0}, "mean_difference": -3.43, "mean_absolute_difference_as_percent_of_the_mean_size": 6.7, "mean_absolute_difference_in_changes_between_members_as_percent_of_their_mean_size": 30.8}, "LDA against r²SCAN+rVV10": {"on_each_member's_sign": {"agree": 3, "disagree": 0}, "on_each_pair's_order": {"agree": 3, "disagree": 0}, "mean_difference": -1.77, "mean_absolute_difference_as_percent_of_the_mean_size": 5.3, "mean_absolute_difference_in_changes_between_members_as_percent_of_their_mean_size": 39.2}}}, {"quantity": "1000 over the mean static permittivity", "methods_and_checks": [{"for": ["Hf", "Zr"], "about": "DFT in VASP at 0 K, in small ordered cells, from structures that the learned potential PET-MAD proposed. Each functional has its own relaxations. A ferroelectric cell's permittivity is that of one frozen domain. So a dopant or strain that makes it more polar can lower it here, and yet raise it at room temperature, by bringing the Curie point nearer. No such permittivity has a check against measurements. Of the checks against measurements that bear on such cells, r²SCAN+rVV10 passed 2 and missed 1, as the members' records say."}, {"for": ["Ti"], "about": "DFT in VASP at 0 K, in small ordered cells, from structures that the learned potential PET-MAD proposed. Each functional has its own relaxations. A ferroelectric cell's permittivity is that of one frozen domain. So a dopant or strain that makes it more polar can lower it here, and yet raise it at room temperature, by bringing the Curie point nearer. No such permittivity has a check against measurements. Of the checks against measurements that bear on such cells, r²SCAN+rVV10 passed 2 and missed 3, as the members' records say."}], "members": [{"member": "Hf", "note": "By formal charges, its ions' shifts give a polarisation in µC/cm² of 14.1 in r²SCAN+rVV10, 14.7 in PBEsol and 15.2 in the LDA.", "r²SCAN+rVV10": 43.0, "PBEsol": 38.5, "LDA": 41.7}, {"member": "Ti", "note": "By formal charges, its ions' shifts give a polarisation in µC/cm² of 21.2 in r²SCAN+rVV10, 24.1 in PBEsol and 21 in the LDA. Its own record lists a doubt.", "r²SCAN+rVV10": 19.4, "PBEsol": 22.0, "LDA": 19.8}, {"member": "Zr", "note": "By formal charges, its ions' shifts give a polarisation in µC/cm² of 15.6 in r²SCAN+rVV10, 16.1 in PBEsol and 16.4 in the LDA. Its own record lists a doubt.", "r²SCAN+rVV10": 35.1, "PBEsol": 31.7, "LDA": 35.8}], "agreement": {"margin": 0.5, "all methods": {"on_each_member's_sign": {"agree": 3, "disagree": 0}, "on_each_pair's_order": {"agree": 3, "disagree": 0}}, "PBEsol against r²SCAN+rVV10": {"on_each_member's_sign": {"agree": 3, "disagree": 0}, "on_each_pair's_order": {"agree": 3, "disagree": 0}, "mean_difference": -1.77, "mean_absolute_difference_as_percent_of_the_mean_size": 10.8, "mean_absolute_difference_in_changes_between_members_as_percent_of_their_mean_size": 30.1}, "LDA against r²SCAN+rVV10": {"on_each_member's_sign": {"agree": 3, "disagree": 0}, "on_each_pair's_order": {"agree": 3, "disagree": 0}, "mean_difference": -0.0667, "mean_absolute_difference_as_percent_of_the_mean_size": 2.5, "mean_absolute_difference_in_changes_between_members_as_percent_of_their_mean_size": 8.5}}}, {"quantity": "the permittivity between fields of ±1 MV/cm normal to the film", "methods_and_checks": [{"for": ["Hf", "Zr"], "about": "DFT in VASP at 0 K, in small ordered cells, from structures that the learned potential PET-MAD proposed. Each functional has its own relaxations. For such cells it has no check against measurements."}, {"for": ["Ti"], "about": "DFT in VASP at 0 K, in small ordered cells, from structures that the learned potential PET-MAD proposed. Each functional has its own relaxations. Of the checks against measurements that bear on such cells, r²SCAN+rVV10 passed none and missed 1, as the members' records say."}], "members": [{"member": "Hf", "r²SCAN+rVV10": 17.1, "PBEsol": 18.8, "LDA": 18.4}, {"member": "Ti", "note": "Its own record lists a doubt.", "r²SCAN+rVV10": 22.7, "PBEsol": 23.2, "LDA": 22.0}, {"member": "Zr", "note": "Its own record lists a doubt.", "r²SCAN+rVV10": 19.6, "PBEsol": 21.3, "LDA": 20.7}], "agreement": {"margin": 0.7, "all methods": {"on_each_member's_sign": {"agree": 3, "disagree": 0}, "on_each_pair's_order": {"agree": 3, "disagree": 0}}, "PBEsol against r²SCAN+rVV10": {"on_each_member's_sign": {"agree": 3, "disagree": 0}, "on_each_pair's_order": {"agree": 3, "disagree": 0}, "mean_difference": 1.3, "mean_absolute_difference_as_percent_of_the_mean_size": 6.6, "mean_absolute_difference_in_changes_between_members_as_percent_of_their_mean_size": 21.4}, "LDA against r²SCAN+rVV10": {"on_each_member's_sign": {"agree": 3, "disagree": 0}, "on_each_pair's_order": {"agree": 3, "disagree": 0}, "mean_difference": 0.567, "mean_absolute_difference_as_percent_of_the_mean_size": 5.2, "mean_absolute_difference_in_changes_between_members_as_percent_of_their_mean_size": 35.7}}}, {"quantity": "the gap, in eV", "methods_and_checks": ["DFT in VASP at 0 K, in small ordered cells, from structures that the learned potential PET-MAD proposed. Each functional has its own relaxations, but for the hybrids and any G₀W₀, which are on the r²SCAN+rVV10 structures. Of the checks against measurements that bear on such cells, HSE06 passed 1 and missed none, as the members' records say."], "members": [{"member": "Hf", "r²SCAN+rVV10": 4.89, "PBEsol": 4.29, "LDA": 4.24, "HSE06": 6.02, "dielectric-dependent hybrid": 6.68}, {"member": "Ti", "note": "Its own record lists a doubt.", "r²SCAN+rVV10": 2.95, "PBEsol": 2.63, "LDA": 2.55, "HSE06": 4.15, "dielectric-dependent hybrid": 4.34}, {"member": "Zr", "note": "Its own record lists a doubt.", "r²SCAN+rVV10": 4.43, "PBEsol": 3.88, "LDA": 3.88, "HSE06": 5.55, "dielectric-dependent hybrid": 6.1}], "agreement": {"margin": 0.02, "all methods": {"on_each_member's_sign": {"agree": 3, "disagree": 0}, "on_each_pair's_order": {"agree": 3, "disagree": 0}}, "PBEsol against r²SCAN+rVV10": {"on_each_member's_sign": {"agree": 3, "disagree": 0}, "on_each_pair's_order": {"agree": 3, "disagree": 0}, "mean_difference": -0.49, "mean_absolute_difference_as_percent_of_the_mean_size": 12.0, "mean_absolute_difference_in_changes_between_members_as_percent_of_their_mean_size": 14.4}, "LDA against r²SCAN+rVV10": {"on_each_member's_sign": {"agree": 3, "disagree": 0}, "on_each_pair's_order": {"agree": 3, "disagree": 0}, "mean_difference": -0.533, "mean_absolute_difference_as_percent_of_the_mean_size": 13.0, "mean_absolute_difference_in_changes_between_members_as_percent_of_their_mean_size": 12.9}, "HSE06 against r²SCAN+rVV10": {"on_each_member's_sign": {"agree": 3, "disagree": 0}, "on_each_pair's_order": {"agree": 3, "disagree": 0}, "mean_difference": 1.15, "mean_absolute_difference_as_percent_of_the_mean_size": 28.1, "mean_absolute_difference_in_changes_between_members_as_percent_of_their_mean_size": 4.1}, "dielectric-dependent hybrid against r²SCAN+rVV10": {"on_each_member's_sign": {"agree": 3, "disagree": 0}, "on_each_pair's_order": {"agree": 3, "disagree": 0}, "mean_difference": 1.62, "mean_absolute_difference_as_percent_of_the_mean_size": 39.5, "mean_absolute_difference_in_changes_between_members_as_percent_of_their_mean_size": 20.6}}}]}